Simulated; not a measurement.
{"series": "The ions of CrOₙ, in the gas", "what_changes": "the number of O ligands, n", "about": "These values are gathered from the members' own records, and the series may have further members that aren't given here. A pair of members is compared in the methods that have both. The methods disagree on it if two put it in opposite orders, each by more than any stated margin, and it's otherwise too close to tell if one is within that margin. Signs are counted likewise. A percentage is null where the mean size is within the margin. Agreement between methods doesn't show that they're right.", "quantities": [{"quantity": "the vertical ionisation energy, in eV", "methods_and_checks": ["Single points in PySCF, in a triple-zeta basis with diffuse functions (quadruple zeta for CCSD(T)), on ωB97X-D3(BJ) structures, with a shared spin–orbit shift and, unless the value is vertical, zero-point energy. A member may never have been made. The check that follows covers only the members that are marked as within it. On 24 measured vertical ionisation energies of transition metals' compounds (d⁰ and d¹⁰ halides and oxides, metallocenes and two carbonyls), ωB97M-V is off by a mean of 0.22 eV (2.3%), which passes the limit of 5% that was set beforehand, as do its trends."], "members": [{"member": "CrO", "note": "In the reference determinant of CCSD(T), CrO⁺ at the neutral's structure is a mixture of spins (⟨S²⟩ is 4.36, against 3.75 for a pure quartet), which makes CCSD(T) and B2GP-PLYP-D3(BJ) less sure. In the reference determinant of B2GP-PLYP-D3(BJ), CrO is a mixture of spins (⟨S²⟩ is 6.56, against 6.00 for a pure quintet), which makes B2GP-PLYP-D3(BJ) less sure.", "ωB97M-V": 8.04, "PBE0-D3(BJ)": 8.24, "r²SCAN-D4": 8.43, "B2GP-PLYP-D3(BJ)": 8.27, "CCSD(T)": 8.14}, {"member": "CrO2", "note": "The double hybrid lies 1.39 eV outside the other functionals' range for this value. Either side may be wrong, as where one determinant describes a species badly. In ωB97M-V, CrO2⁺ at the neutral's structure is a mixture of spins (⟨S²⟩ is 1.45, against 0.75 for a pure doublet), and no energy is corrected for that. Its own record has more doubts.", "ωB97M-V": 10.3, "PBE0-D3(BJ)": 10.27, "r²SCAN-D4": 10.01, "B2GP-PLYP-D3(BJ)": 11.69, "CCSD(T)": 10.38}, {"member": "CrO3", "note": "ωB97M-V is 0.56 eV from CCSD(T) for this value, so the main value is unsure. CCSD(T) is unsure, since its triples move it by 0.94 eV for this value. Its own record has more doubts.", "ωB97M-V": 12.03, "PBE0-D3(BJ)": 11.87, "r²SCAN-D4": 11.65, "CCSD(T)": 12.59}]}, {"quantity": "the adiabatic ionisation energy, in eV", "methods_and_checks": ["Single points in PySCF, in a triple-zeta basis with diffuse functions (quadruple zeta for CCSD(T)), on ωB97X-D3(BJ) structures, with a shared spin–orbit shift and, unless the value is vertical, zero-point energy. A member may never have been made. Each ion has the lowest form that any start reached. Other isomers weren't searched for, and may lie lower. The check that follows covers only the members that are marked as within it. On 23 measured adiabatic ionisation energies of transition metals' compounds (small oxides, carbonyls, Cp compounds and three monofluorides), ωB97M-V is off by a mean of 0.22 eV (2.9%), which passes the limit of 5% that was set beforehand, as do its trends."], "members": [{"member": "CrO", "note": "It's within the check. In the reference determinant of B2GP-PLYP-D3(BJ), CrO is a mixture of spins (⟨S²⟩ is 6.56, against 6.00 for a pure quintet), which makes B2GP-PLYP-D3(BJ) less sure. In the reference determinant of CCSD(T), CrO⁺ is a mixture of spins (⟨S²⟩ is 4.21, against 3.75 for a pure quartet), which makes CCSD(T) and B2GP-PLYP-D3(BJ) less sure.", "ωB97M-V": 8.01, "PBE0-D3(BJ)": 8.23, "r²SCAN-D4": 8.42, "B2GP-PLYP-D3(BJ)": 8.23, "CCSD(T)": 8.12}, {"member": "CrO2", "note": "It's within the check. ωB97M-V is 0.49 eV from CCSD(T) for this value, so the main value is unsure. CCSD(T) is unsure, since its triples move it by 0.64 eV for this value. Its own record has more doubts.", "ωB97M-V": 9.87, "PBE0-D3(BJ)": 9.9, "r²SCAN-D4": 9.5, "B2GP-PLYP-D3(BJ)": 8.68, "CCSD(T)": 9.38}, {"member": "CrO3", "note": "It's within the check. ωB97M-V is 0.52 eV from CCSD(T) for this value, so the main value is unsure. CCSD(T) is unsure, since its triples move it by 0.83 eV for this value. Its own record has more doubts.", "ωB97M-V": 11.43, "PBE0-D3(BJ)": 11.32, "r²SCAN-D4": 11.25, "CCSD(T)": 11.95}]}, {"quantity": "the adiabatic electron affinity, in eV", "methods_and_checks": ["Single points in PySCF, in a triple-zeta basis with diffuse functions (quadruple zeta for CCSD(T)), on ωB97X-D3(BJ) structures, with a shared spin–orbit shift and, unless the value is vertical, zero-point energy. A member may never have been made. Each ion has the lowest form that any start reached. Other isomers weren't searched for, and may lie lower. The check that follows covers only the members that are marked as within it. On 36 measured adiabatic electron affinities of transition metals' compounds (mostly oxides and carbonyls, with only two halides), ωB97M-V is off by a mean of 0.20 eV (9.8%), which passes the limit of 12% that was set beforehand, as do its trends."], "members": [{"member": "CrO", "note": "It's within the check. The methods disagree on the spin of CrO⁻: the quartet is lower in ωB97M-V, by up to 0.02 eV. The relaxed CrO⁻ is taken as the sextet in every method. In the reference determinant of B2GP-PLYP-D3(BJ), CrO is a mixture of spins (⟨S²⟩ is 6.56, against 6.00 for a pure quintet), which makes B2GP-PLYP-D3(BJ) less sure.", "ωB97M-V": 1.17, "PBE0-D3(BJ)": 1.16, "r²SCAN-D4": 1.25, "B2GP-PLYP-D3(BJ)": 1.48, "CCSD(T)": 1.15}, {"member": "CrO2", "note": "It's within the check. In the reference determinant of B2GP-PLYP-D3(BJ), CrO2 is a mixture of spins (⟨S²⟩ is 2.19, against 2.00 for a pure triplet), which makes B2GP-PLYP-D3(BJ) less sure.", "ωB97M-V": 2.5, "PBE0-D3(BJ)": 2.51, "r²SCAN-D4": 2.51, "B2GP-PLYP-D3(BJ)": 2.19, "CCSD(T)": 2.44}, {"member": "CrO3", "note": "It's within the check. ωB97M-V is 0.43 eV from CCSD(T) for this value, so the main value is unsure. CCSD(T) is unsure, since its triples move it by 0.63 eV for this value. Its own record has more doubts.", "ωB97M-V": 4.0, "PBE0-D3(BJ)": 3.9, "r²SCAN-D4": 3.61, "CCSD(T)": 3.56}]}, {"quantity": "the peak of the total cross section for ionisation by electrons, in Å²", "methods_and_checks": ["The binary-encounter-Bethe (BEB) model, on PySCF's Hartree–Fock orbitals with its threshold moved to DFT's ionisation energy, or on G₀W₀'s levels from ωB97X-D3(BJ). Both have core potentials beyond Ne. On 1 measured peak cross section of a transition metal's compound, BEB on Hartree–Fock's levels is off by 0.30 Å² (2.0%), but that is too few to judge."], "members": [{"member": "CrO", "note": "In the reference determinant of B2GP-PLYP-D3(BJ), CrO is a mixture of spins (⟨S²⟩ is 6.56, against 6.00 for a pure quintet), which makes B2GP-PLYP-D3(BJ) less sure.", "BEB on Hartree–Fock's levels": 4.78, "BEB on G₀W₀'s levels": 6.2}, {"member": "CrO2", "note": "In the reference determinant of B2GP-PLYP-D3(BJ), CrO2 is a mixture of spins (⟨S²⟩ is 2.19, against 2.00 for a pure triplet), which makes B2GP-PLYP-D3(BJ) less sure.", "BEB on Hartree–Fock's levels": 5.76, "BEB on G₀W₀'s levels": 7.15}, {"member": "CrO3", "BEB on Hartree–Fock's levels": 6.61, "BEB on G₀W₀'s levels": 7.83}], "agreement": {"BEB on G₀W₀'s levels against BEB on Hartree–Fock's levels": {"on_each_member's_sign": {"agree": 3, "disagree": 0}, "on_each_pair's_order": {"agree": 3, "disagree": 0}, "mean_difference": 1.34, "mean_absolute_difference_as_percent_of_the_mean_size": 23.5, "mean_absolute_difference_in_changes_between_members_as_percent_of_their_mean_size": 10.9}}}, {"quantity": "the mean static electronic polarisability, in Å³", "methods_and_checks": ["ωB97M-V without its VV10 term, in PySCF, with all electrons in x2c-TZVPPall and diffuse functions. The polarisability is the electronic part alone, from the dipole in small static fields. The check that follows covers only the members that are marked as within it. On 16 measured polarisabilities (of hydrides, halides, three metallocenes and OsO4), ωB97M-V is off by a mean of 0.31 Å³ (3.6%), which passes the limit of 6% that was set beforehand, as do its trends."], "members": [{"member": "CrO", "note": "In the reference determinant of B2GP-PLYP-D3(BJ), CrO is a mixture of spins (⟨S²⟩ is 6.56, against 6.00 for a pure quintet), which makes B2GP-PLYP-D3(BJ) less sure.", "ωB97M-V": 9.57}, {"member": "CrO2", "note": "In the reference determinant of B2GP-PLYP-D3(BJ), CrO2 is a mixture of spins (⟨S²⟩ is 2.19, against 2.00 for a pure triplet), which makes B2GP-PLYP-D3(BJ) less sure.", "ωB97M-V": 5.49}, {"member": "CrO3", "ωB97M-V": 5.81}]}]}